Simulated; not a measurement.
{"formula": "In2Te3", "space_group": "Imm2", "property": "the electronic and static permittivities, Born charges and optical vibrations at Γ", "method": {"name": "a repeat of the dielectric response, starting from the crystal as relaxed in r²SCAN+rVV10", "program": "VASP 6.6.1; our DFT code", "the_first_calculation_was_run_in": "r²SCAN+rVV10", "as_run": ["The electronic permittivity wasn't repeated. In r²SCAN+rVV10 the least direct gap is only 0.61 eV, and under 1 eV VASP's response needs more k-points than we give it time for. The ions' part of the permittivity wasn't repeated."], "the_first_calculation_in_general": "Perturbation theory gives the electronic permittivity and, except in most magnets, the Born charges. Where it can't take the ground state's functional, another stands in. Harmonic vibrations give the ions' part. Against measurements, r²SCAN's electronic permittivity was typically 5% off (HSE06's 2%), at worst 31% high or 66% low, and the top frequency 3%. Across 120 crystals, r²SCAN's static permittivity was typically 4% off below 20, and 21% above. Our DFT code gives the electrons' response and force constants. A repeat uses VASP. Our own scripts take slopes where runs give only forces or Berry phases, impose symmetry and sum rules, find the modes, and apply Gonze and Lee's formulas.", "caveats": ["The real crystal is zinc blende with a third of its In sites empty, at random or in a large superstructure. This is a small ordered model of it, in Imm2."]}, "notes": ["VASP calculated the vibrations at Γ from displacements in r²SCAN+rVV10, for the crystal as our DFT code relaxed it."], "caution": "Some of these results are doubtful; see the notes after them.", "structure": {"cell": {"a": 4.377, "b": 13.18, "c": 6.246}, "sites": [["In", "4d", 0, 0.16, 0], ["Te", "2a", 0, 0, 0.2784], ["Te", "4d", 0, 0.3502, 0.2086]], "relaxed_in": "r²SCAN+rVV10", "starting_structure": "a calculated one from the Materials Project"}, "values": {"lowest_optical_vibration_at_Γ_in_cm⁻¹": 26, "highest_vibration_at_Γ_without_the_longitudinal_shift_in_cm⁻¹": 187}, "notes_on_the_results": {"notes": ["The electronic permittivity wasn't repeated. In r²SCAN+rVV10 the least direct gap is only 0.61 eV, and under 1 eV VASP's response needs more k-points than we give it time for. The ions' part of the permittivity wasn't repeated.", "The Born charges weren't repeated either, so only the lowest and highest transverse frequencies count as repeated.", "Optical vibrations at Γ in cm⁻¹, each with the element that has the largest share of its kinetic energy: 26 (88% Te), 46 (59% In), 64 (63% Te), 72 (50% In), 101 (97% Te), 130 (97% Te), 139 (51% In), 141 (59% Te), 161 (68% In), 162 (51% Te), 183 (55% In), 187 (60% In). In a polar crystal these are the transverse frequencies."]}, "run_times": {"this_calculation": ["Our DFT code, r²SCAN+rVV10 finite-difference Γ-point phonons with their ground state (5 atoms, 960 k-points): 7.2 min on 16 vCPUs (Intel Xeon)."]}}